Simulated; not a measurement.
{"formula": "Rb3Zn2NiF9", "space_group": "P-3m1", "property": "altermagnetism and spin splitting", "method": {"name": "r²SCAN+U (U = 2.4 eV on Ni)", "program": "dft", "known_error": "Its classing of a given order agreed with a second analysis for all 137 antiferromagnets in our tests, so it is as sure as the calculated order and structure."}, "notes": ["These values belong to the calculated collinear order, which may well not be the real one, and another order would have others.", "The remaining notes are on the crystal's structure and ground state.", "In our tests on five chlorides and bromides, the gap in r²SCAN with a U was up to 1.5 eV too narrow. We have tested no fluoride, whose gap may be several eV too narrow.", "r²SCAN+U can choose the wrong magnetic order, or give one to a crystal that really has none."], "structure": {"cell": {"a": 5.792, "c": 7.094}, "sites": [["Rb", "1a", 0, 0, 0], ["Rb", "2d", "1/3", "2/3", 0.3339], ["Zn", "2d", "1/3", "2/3", 0.8324], ["Ni", "1b", 0, 0, 0.5], ["F", "3e", 0.5, 0, 0], ["F", "6i", 0.1659, 0.8341, 0.6656]], "relaxed_in": "r²SCAN+U (U = 2.4 eV on Ni)", "starting_structure": "a calculated one from the Alexandria database"}, "values": {"is_altermagnet": false, "largest_spin_moment_within_a_sphere_μB": 1.76}, "ground_state": {"method": "r²SCAN+U", "program": "dft", "energy_above_hull_meV_per_atom": 2, "magnetic_order": "antiferromagnetic"}, "notes_on_the_results": {"notes": ["In the calculated order, spins are opposed in 2/3 of the Ni–Ni pairs at 5.79 Å and in all at 7.09 Å. The real crystal's pattern can be another.", "It isn't an altermagnet, since a translation takes one spin's atoms to the other's, which makes the two spins' bands the same at every k-point. None of the orders that were searched is one."]}}